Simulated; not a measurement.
{"step": "Al(CH3CH(CH2)CH3)* + H* → Al* + CH3CH(CH3)CH3*", "abbreviations": {"CH3CH(CH2)CH3": "isobutyl, C4H9"}, "face": "NiAl(110)", "about": "Part of a network of reactions for the thermal atomic layer deposition of NiAl on itself. The slab was cut from the crystal at rev-vdW-DF2's lattice (a = 2.881 Å), and is 6.2 Å thick, with its lowest 50% of atoms held and Al and Ni outermost. In rev-vdW-DF2 it had the lowest surface energy of 8 endings of 5 low-index faces that aren't polar, each in its smallest cell, at chemical potentials midway between those of the film's equilibria with its two neighbouring solids. In rev-vdW-DF2's tests of this slab with Cl, CO and an adatom, a finer k-mesh than the energies' moved an energy of adsorption by up to 0.02 eV (1.2%), a wider cell (where the site was the same) by 0.01 eV (1.1%), and more held layers by 0.04 eV (2.9%), where the percentages are of those energies' mean size.", "method": "Plane-wave PAW DFT in our DFT code. rev-vdW-DF2 made the structures and vibrations, from starts that learned potentials proposed, and r²SCAN+rVV10, optB88-vdW and RPBE are single points on those structures. optB88-vdW is close kin to rev-vdW-DF2, so their agreement shows little, and RPBE has no dispersion, so it binds large fragments too weakly. A star marks what is adsorbed. Each fragment is alone in its cell on a clean face, where a film that grows is crowded and rough. Energies are electronic, with no zero-point energy unless they say so. The slab is Al32Ni32, with its lowest 32 atoms held, in a cell of 0.94 nm² by 25 Å, with a dipole correction. Its k-mesh is 2×2 shifted for structures and 3×3 for energies, which are extrapolated from a Gaussian smearing of 0.2 eV. Each energy had a search for lower electronic states. rev-vdW-DF2's also tested for a magnet, and the other methods have spin only where it found one. Wavenumbers are with the slab held still, so by the reduced mass the stretch of a bond to one of its atoms is too low, by up to about half where that atom is much the lighter. Reactants and products are each at their lowest found, and apart, from runs that aren't among those timed here. Atoms count as bonded within 1.22 times the sum of their covalent radii plus 0.1 Å, and hollows of different stacking aren't told apart.", "search": "The learned potential PET-MAD began 18 scans and 40 guesses with the bonds half made, and refined the lowest, which it also tried at 24 other places. Another learned potential climbed from 32 copies of the lowest tops. DFT tried 4 of the lowest paths, and a lower one may exist. Moves between sites and conformers are taken to be faster than the step. One calculator jumped between all these structures, which is the likely cause of any warning on its trajectory's energy.", "known_errors": ["Against 15 barriers of small molecules on Ru, Rh, Ir and NiAl, derived from measurements (three are those of functionals that match molecular beams, one of them RPBE), the mean absolute error was 0.41 eV (46% of the mean size) in rev-vdW-DF2, 0.50 (55%) in r²SCAN+rVV10, 0.35 (39%) in optB88-vdW and 0.16 (18%) in RPBE. On average rev-vdW-DF2 put the 7 from the gas 0.56 eV (77%) too low, the 5 splittings on the surface 0.29 eV (31%) too low and the 3 recombinations 0.28 eV (22%) too high. In rev-vdW-DF2, 29 differences between them of over 0.2 eV (0.87 on average) were 58% off, and 86% had the right sign. So rev-vdW-DF2 missed our pass mark (0.2 eV and 25%, with differences under 50% off and 85% right in sign). RPBE met it. Trends between faces are barely tested. No measured case had a halogen, a precursor or a large ligand, or was on Mo or a silicide.", "In all 26 whole reactions that were checked against tabulated enthalpies (of metal halides, carbonyls and RuO₄), all four methods put the way from the gaseous precursor to the film too far uphill, by a mean 1.6 to 1.9 eV a molecule (47% to 57% of the mean size). Their spread doesn't show this error, and how it's shared among the steps is unknown.", "A random 162 steps were searched again on PET-MAD alone, about three times as hard and from another seed. In rev-vdW-DF2 its top was over 0.1 eV lower (about 14% of a typical barrier) in 24, and that much higher in 11. Only 10 of the lower ones were converged saddles that lead to the products, and those were at most 0.5 eV lower.", "As a test of the program alone, VASP made r²SCAN+rVV10 single points on the same structures for 1099 steps of smaller fragments without spin. Its barriers differed from our DFT code's by a mean 0.004 eV (0.6% of their mean size), and by at most 0.03."], "outcome": "The top is a saddle that was converged on DFT's forces, with a negative curvature along its mode. DFT relaxations from its two sides gave the structures before and after it. Those could stop at 0.05 eV/Å, so either may be a shelf and no true minimum.", "top_above_the_reactants_eV": {"rev-vdW-DF2": 1.73, "r²SCAN+rVV10": 1.91, "optB88-vdW": 1.76, "RPBE": 1.85, "range": "0.18 eV, 10% of their mean size (0.18 eV without RPBE)"}, "reaction_energy_eV": {"rev-vdW-DF2": 0.52, "r²SCAN+rVV10": 0.82, "optB88-vdW": 0.45, "RPBE": 0.6, "range": "0.37 eV, 62% of their mean size (0.37 eV without RPBE)", "signs": "agree"}, "rates": {"about": "By transition-state theory, at kT/h over the highest in free energy of the top and the two sides, with no tunnelling, diffusion or count of equivalent paths. Where two fragments meet, a constant is per site, and is to be multiplied by both coverages. The adsorbate's atoms vibrate harmonically on a rigid slab, with imaginary modes and those under 50 cm⁻¹ raised to that, which understates the entropy of what is loosely bound.", "°C": [200, 300, 400], "forward": {"rev-vdW-DF2_zero_point_change_to_the_top_eV": -0.04, "rev-vdW-DF2_prefactor_over_the_top_at_300_°C_per_s": "1.0e+13", "log10_rate_constant_per_s": {"rev-vdW-DF2": [-5.0, -1.9, 0.4], "r²SCAN+rVV10": [-7.0, -3.5, -1.0], "optB88-vdW": [-5.4, -2.1, 0.2], "RPBE": [-6.4, -2.9, -0.5], "range": [2.0, 1.6, 1.4], "range_without_RPBE": [2.0, 1.6, 1.4]}}, "backward": {"rev-vdW-DF2_zero_point_change_to_the_top_eV": -0.15, "rev-vdW-DF2_prefactor_over_the_top_at_300_°C_per_s": "1.0e+12", "log10_rate_constant_per_s": {"rev-vdW-DF2": [0.8, 2.8, 4.2], "r²SCAN+rVV10": [2.0, 3.7, 5.0], "optB88-vdW": [-0.3, 1.8, 3.4], "RPBE": [0.3, 2.3, 3.8], "range": [2.3, 1.9, 1.6], "range_without_RPBE": [2.3, 1.9, 1.6]}}}, "in_rev-vdW-DF2": {"apart": {"Al(CH3CH(CH2)CH3)*": "Al to 2 Al and 2 Ni", "H*": "H to 1 Al and 2 Ni", "Al*": "Al to 2 Al and 2 Ni", "CH3CH(CH3)CH3*": "no bond to the slab"}, "along_the_path": {"before": {"eV_against_the_top_on_the_structures_mesh": -1.56, "parting_Al1–C2_Å": 1.97, "forming_C2–H15_Å": 3.0, "bonded": "Al to 2 Al and 2 Ni; H to 1 Ni"}, "top": {"eV_against_the_top_on_the_structures_mesh": 0.0, "parting_Al1–C2_Å": 2.25, "forming_C2–H15_Å": 1.45, "bonded": "Al to 2 Al and 2 Ni"}, "after": {"eV_against_the_top_on_the_structures_mesh": -1.21, "parting_Al1–C2_Å": 5.96, "forming_C2–H15_Å": 1.1, "bonded": "Al to 2 Al and 2 Ni"}}, "at_the_top": {"bonds_to_the_slab_Å": {"Al1–Ni(s)": [2.3, 2.44], "Al1–Al(s)": [2.74, 2.79]}, "own_bonds_Å": {"Al1–C2": 2.25, "C2–C5": 1.52, "C5–C7": 1.53, "C5–C11": 1.53, "Al1–H15": 1.78}, "bader_charge_e": 0.6, "bader_charges_e": {"Al1": 1.04, "C2": -0.41, "C5": 0.08, "C7": 0.03, "C11": 0.01}, "work_function_eV": {"clean": 4.89, "with_it": 3.92}, "d_band_centre_of_the_bonded_atoms_when_clean_eV": -1.53, "largest_move_of_a_slab_atom_Å": 0.13, "wavenumbers_cm-1": "1236i 11 31 48 95 116 134 174 201 221 262 327 356 401 483 676 746 814 895 931 940 963 1076 1120 1154 1175 1283 1302 1345 1350 1371 1422 1435 1447 1449 1509 2803 2881 2908 2932 2961 2968 2996 3004 3007", "structure_Å": "Al1 0.00 0.00 1.75; C2 -1.13 -1.28 3.23; H3 -0.41 -0.90 3.98; H4 -1.02 -2.37 3.24; C5 -2.55 -0.82 3.53; H6 -3.15 -0.94 2.60; C7 -3.20 -1.70 4.60; H8 -2.66 -1.64 5.55; H9 -3.22 -2.75 4.28; H10 -4.24 -1.38 4.78; C11 -2.60 0.66 3.92; H12 -3.64 1.00 4.06; H13 -2.05 0.84 4.86; H14 -2.16 1.31 3.14; H15 -1.10 -1.39 1.78; Al(s) 1.64 -1.29 -0.02; Al(s) -1.80 1.15 -0.05; Ni(s) -0.96 -1.30 -0.07; Ni(s) 0.78 1.16 -0.07"}}, "run_times": ["a search for a fragment's poses with the learned potential PET-MAD (78 atoms): 695 s on 16 vCPUs (AMD EPYC).", "a search for a step's saddles with the learned potential PET-MAD (79 atoms): 1,707 s on 16 vCPUs (AMD EPYC).", "rev-vdW-DF2 search for a saddle and its ends in our DFT code, with the learned potential PET-MAD choosing the steps, 2 runs (79 atoms): 687 to 1,015 s each on 16 vCPUs (AMD EPYC).", "rev-vdW-DF2 relaxation of a slab in our DFT code (64 atoms): 23 s on 16 vCPUs (AMD EPYC).", "rev-vdW-DF2 single point on a slab in our DFT code, with a search for lower electronic states, 3 runs (64 to 79 atoms): 12 to 246 s each on 16 vCPUs (AMD EPYC).", "r²SCAN+rVV10 single point on a slab in our DFT code, with a search for lower electronic states, 2 runs (64 to 79 atoms): 68 to 189 s each on 16 vCPUs (AMD EPYC).", "optB88-vdW single point on a slab in our DFT code, with a search for lower electronic states, 2 runs (64 to 79 atoms): 25 to 50 s each on 16 vCPUs (AMD EPYC).", "RPBE single point on a slab in our DFT code, with a search for lower electronic states, 2 runs (64 to 79 atoms): 17 to 38 s each on 16 vCPUs (AMD EPYC).", "searches for saddles and their ends with a learned potential, and not DFT (79 atoms): 34 s on one shared H100.", "rev-vdW-DF2 force constants of an adsorbate by finite differences in our DFT code, 3 runs (79 atoms): 455 to 531 s each on 16 vCPUs (AMD EPYC)."]}